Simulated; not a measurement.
{"formula": "C8H12N2O4S2Zn", "space_group": "P2_1", "property": "effective masses", "method": {"name": "r²SCAN+rVV10 without spin–orbit coupling or phonons, as the bare bands' conductivity masses, averaged over each edge's carriers at 300 K", "program": "The DFT code and BoltzTraP2 26.3.1"}, "notes": ["A carrier's mass is the harmonic mean over directions.", "The distance to the next band is the least at one k-point, among the states within 0.1 eV of the edge.", "Values are capped at 50 mₑ. A heavier mass is only rough, and the interpolation's noise can make it far too light.", "Coordinates of k are in the reciprocal axes of the conventional cell.", "The remaining notes are on the crystal's structure and ground state.", "The gap in r²SCAN+rVV10 is typically 20 to 30% too narrow, by our tests."], "caution": "Some of these results are doubtful; see the notes after them.", "structure": {"cell": {"a": 9.553, "b": 5.609, "c": 10.261, "beta": 93.64}, "sites": [["N", "2a", 0.1529, 0, 0.1881], ["N", "2a", 0.1657, 0.2466, 0.7243], ["H", "2a", 0.0917, 0.1445, 0.1633], ["H", "2a", 0.1365, 0.9768, 0.9835], ["H", "2a", 0.1741, 0.9395, 0.6111], ["H", "2a", 0.185, 0.2966, 0.8196], ["H", "2a", 0.2025, 0.8915, 0.7833], ["H", "2a", 0.2648, 0.5722, 0.7037], ["H", "2a", 0.2593, 0.2596, 0.3045], ["H", "2a", 0.3208, 0.9597, 0.3303], ["H", "2a", 0.3515, 0.2677, 0.4856], ["H", "2a", 0.3737, 0.8682, 0.9561], ["H", "2a", 0.3905, 0.7101, 0.1058], ["H", "2a", 0.455, 0.439, 0.5988], ["Zn", "2a", 0.0501, 0.7668, 0.3032], ["C", "2a", 0.1273, 0.6207, 0.0545], ["C", "2a", 0.1305, 0.5201, 0.5346], ["C", "2a", 0.1848, 0.8758, 0.0652], ["C", "2a", 0.2224, 0.0096, 0.7022], ["C", "2a", 0.2344, 0.4212, 0.641], ["C", "2a", 0.2817, 0.0907, 0.2578], ["C", "2a", 0.3444, 0.8674, 0.0568], ["C", "2a", 0.3679, 0.3139, 0.5882], ["O", "2a", 0.0026, 0.5201, 0.5547], ["O", "2a", 0.081, 0.5256, 0.1561], ["O", "2a", 0.1324, 0.5224, 0.9465], ["O", "2a", 0.1823, 0.6073, 0.4345], ["S", "2a", 0.41, 0.0499, 0.6846], ["S", "2a", 0.4102, 0.1345, 0.1374]], "relaxed_in": "r²SCAN+rVV10", "starting_structure": "a measured one from the Crystallography Open Database"}, "values": {"electron_mass_mₑ": 7.8, "electron_masses_by_direction_mₑ": {"at 6° from the normal to the ab plane": 5.4, "along b": 9.5, "at 6° from a": 10}, "electron_density_of_states_mass_mₑ": 9.1, "effective_density_of_conduction_states_at_300_K_per_cm3": 6.8e+20, "conduction_bottom_at": "near k = (0.5, 0.31, −0.5)", "distance_to_the_next_conduction_band_eV": 0.0, "hole_mass_mₑ": 5.3, "hole_masses_by_direction_mₑ": {"along b": 1.8, "at 13° from [101]": "over 50", "at 17° from [10−1]": "over 50"}, "hole_density_of_states_mass_mₑ": 12, "effective_density_of_valence_states_at_300_K_per_cm3": 1e+21, "valence_top_at": "near k = (0.06, 0.47, −0.44)", "distance_to_the_next_valence_band_eV": 0.0}, "ground_state": {"method": "r²SCAN+rVV10", "program": "dft", "energy_above_hull_meV_per_atom": 191, "magnetic_order": "none"}, "notes_on_the_results": {"notes": ["Holes, whose edge lies at a point near k = (0.06, 0.47, −0.44): 1.82 mₑ along b, 180 at 13° from [101] and 220 at 17° from [10−1], with a harmonic mean of 5.35. Their density-of-states mass, with all bands and valleys, is 11.6 mₑ. At the edge's own wavevector, the next band lies 0.01 eV lower. Among the states within 0.1 eV of the edge, that vertical distance falls to zero."], "on_the_method": {"known_error": "We have no test on bands as narrow as its electrons' and holes', whose masses depend strongly on the functional, and whose real carriers often hop as small polarons."}}, "run_times": {"this_property": ["r²SCAN+rVV10 single point with band energies, 6 runs (58 atoms, 18 k-points): from 21 s (bands at 2 k-points) to 3.2 min (bands at 320 k-points) on 16 vCPUs (AMD EPYC), summing to 11 min.", "BoltzTraP2, band interpolation and Boltzmann transport (58 atoms, 9 bands, 467 irreducible k-points): 4 s on 4 vCPUs (AMD EPYC).", "Together these used 2.8 vCPU-hours."]}}